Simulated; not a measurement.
{"formula": "Mg30ZnVO32", "space_group": "P4/mmm", "property": "band gap", "method": {"name": "HSE06, without phonons or spin–orbit coupling", "program": "dft", "known_error": "In our tests on seven magnetic oxides of Ti or V, HSE06's gap was 0.9 to 2.2 eV wider than the measured one."}, "notes": ["Whether the gap is direct is left open, since the calculated cell is nearly 32 copies of a smaller one, whose bands it folds together.", "Excitations within a partly filled d shell can absorb light far below this gap.", "The remaining notes are on the crystal's structure and ground state.", "r²SCAN+U can choose the wrong magnetic order, or give one to a crystal that really has none."], "caution": "The crystal's structure or ground state is in some doubt; see the notes after the results.", "values": {"band_gap_eV": 3.14, "gap_type": null, "least_direct_gap_eV": null, "sizes_of_the_largest_moments_within_atomic_spheres_μB": {"V": 2.22}}, "structure": {"cell": {"a": 8.423, "c": 8.424}, "sites": [["Mg", "1a", 0, 0, 0], ["Mg", "1b", 0, 0, 0.5], ["Mg", "2e", 0, 0.5, 0.5], ["Mg", "2f", 0, 0.5, 0], ["Mg", "4j", 0.2501, 0.2501, 0], ["Mg", "4k", 0.2496, 0.2496, 0.5], ["Mg", "8s", 0.25, 0, 0.2499], ["Mg", "8t", 0.2495, 0.5, 0.2494], ["Zn", "1c", 0.5, 0.5, 0], ["V", "1d", 0.5, 0.5, 0.5], ["O", "2g", 0, 0, 0.2499], ["O", "2h", 0.5, 0.5, 0.2474], ["O", "4i", 0, 0.5, 0.2498], ["O", "4l", 0.2497, 0, 0], ["O", "4m", 0.2495, 0, 0.5], ["O", "4n", 0.2465, 0.5, 0], ["O", "4o", 0.2455, 0.5, 0.5], ["O", "8r", 0.2504, 0.2504, 0.25]], "relaxed_in": "r²SCAN+U (U = 1 eV on V)", "starting_structure": "a calculated one from the Materials Project"}, "ground_state": {"method": "r²SCAN+U", "program": "dft", "energy_above_hull_meV_per_atom": 13, "band_gap_eV": 2.42, "magnetic_order": "ferromagnetic", "kind_of_order_is_decided_in_this_method": false}, "notes_on_the_results": {"notes": ["The remaining notes are on the crystal's structure and ground state.", "The magnetic order is undecided, since the lowest states are too close to rank with confidence. The spins lie 8.4 Å or more apart and hardly couple, so they would be paramagnetic at all but the lowest temperatures."]}, "run_times": {"this_property": ["HSE06 single point with band energies (64 atoms, 8 k-points, bands at 3 k-points, spin-polarised): 79 s on 32 vCPUs (Intel Xeon)."]}}